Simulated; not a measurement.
{"formula": "La21Mn8C12Sb7", "space_group": "Fm-3m", "property": "optical response and colour of a metal", "method": {"name": "r²SCAN", "program": "dft", "known_error": "In our tests on 21 metals, its reflectance near 633 nm missed the measured one by 4 percentage points in the median, but by 19 to 28 in copper, TiN and AuAl₂, and in an earlier test by 38 in VN."}, "notes": ["The spectrum is that of independent particles, without local fields or spin–orbit coupling. The free electrons' damping isn't calculated, but taken as 0.1 eV. The transitions between bands are smeared by 0.1 eV, and their lifetimes, which would smooth peaks and dips, are left out.", "A reflectance is a flat surface's at normal incidence, and the colour is that of its mirror reflection in daylight. They and ε are means over polarisations. The film is free-standing and has that mean ε, and the sunlight is AM1.5G. The sphere is far smaller than the wavelength, and a value for a range is a mean over photon energy.", "The lowest plasmon is taken as the first energy at which ε₁ rises through zero with an ε₂ under 2, or under 5 if that zero is sharp. The strongest peak of energy loss can lie far higher. Over 8 eV ε₁ often grazes zero, so the plasmon can be many eV wide, and another zero could have counted. Its energy hasn't been tested against measurement.", "The remaining notes are on the crystal's structure and ground state.", "r²SCAN can give a metal moments that are too large, or that the real one lacks, and can choose the wrong order."], "caution": "Some of these results are doubtful; see the notes after them.", "structure": {"cell": {"a": 16.609}, "sites": [["La", "4a", 0, 0, 0], ["La", "32f", 0.1369, 0.1369, 0.1369], ["La", "48i", 0.5, 0.1702, 0.1702], ["Mn", "32f", 0.3065, 0.3065, 0.3065], ["C", "48g", 0.1043, 0.25, 0.25], ["Sb", "4b", 0.5, 0.5, 0.5], ["Sb", "24e", 0.2065, 0, 0]], "relaxed_in": "r²SCAN", "starting_structure": "a measured one from the Crystallography Open Database"}, "values": {"unscreened_plasma_energy_of_free_electrons_eV": 1.11, "lowest_plasmon_eV": 12.67, "interband_onset_eV": null, "reflectance_percent": {"450 nm": 37, "550 nm": 40, "633 nm": 38, "650 nm": 39}, "permittivity_at_633_nm": {"ε1": 5.9, "ε2": 11}, "interband_ε2": {"0.5 eV": 21, "0.75 eV": 22, "1 eV": 22, "1.25 eV": 21, "1.5 eV": 13, "2 eV": 11, "3 eV": 11, "5 eV": 8.5}, "colour_CIELAB": {"L*": 69, "a*": -2, "b*": 1, "C*": 2}, "sunlight_absorbed_by_an_opaque_piece_percent": 57, "daylight_through_a_10_nm_film_percent": 36, "width_of_hyperbolic_range_eV": null, "absorption_of_a_small_sphere_in_water_um2_per_um3": {"400 to 700 nm": 14, "700 to 1350 nm": 6.7}, "mean_interband_ε2_from_800_to_2500_nm": 20}, "ground_state": {"method": "r²SCAN", "program": "dft", "energy_above_hull_meV_per_atom": 0, "magnetic_order": "antiferromagnetic"}, "notes_on_the_results": {"notes": ["The free electrons' plasma energy is 1.11 eV (1.1 at 4° from a, 1.1 at 4° from b and 1.1 along c). The mean ε₁ first rises through zero at 0.30 eV, but with an ε₂ of 40 that is too damped to count as a plasmon. The lowest zero that is sharp, or has little loss, is the plasmon at 12.67 eV.", "The mean ε₂ of the transitions between bands is already over 1 at 0.3 eV, the lowest energy that is looked at, so no onset is given. A clear window, in which it stays under 1 just above the plasmon, is looked for only where the plasmon lies under 5 eV.", "The absorption of a small sphere of it in water has no strong, clear peak between 0.5 and 5 eV, but rises to 54 μm² per μm³ by 5 eV. The sphere's plasmon needs ε₁ near −3.5 and a small ε₂.", "From 4.82 eV to 5.04 eV, ε₁ is negative for one polarisation and positive for another, and that is the widest of several such stretches. But to count as hyperbolic it has to be larger in size than ε₂ in both, and no such range is 0.05 eV wide. Within that stretch it comes nearest at 4.96 eV, where ε is −0.10 + 8.5i along b and 0.39 + 8.7i along c.", "These are the figures of the magnetic order that is given, and can change much with that order. The plasma energy and colour can be far off if the moments are false. Its magnetic order, with its orbitals, has less symmetry than the structure, and so adds to any difference between polarisations. Domains, or warmth, would average that part out. r²SCAN misplaces the f levels of La, so the transitions from or to them are unreliable.", "The order of its spins splits polarisations that the structure makes alike, so its contrast between polarisations and any hyperbolic range may owe something to that order, and aren't given as values.", "The remaining notes are on the crystal's structure and ground state.", "In its magnetic order, a distortion strains the crystal by up to 0.3% and shifts atoms by up to 0.04 Å, which is averaged out in the structure that is given."]}, "run_times": {"this_property": ["r²SCAN single point with independent-particle optics (48 atoms, 75 k-points, 865 bands, k·p interpolation between the k-points, spin-polarised): 14 min on 16 vCPUs (AMD EPYC)."]}}